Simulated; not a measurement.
{"formula": "BiAlSe", "space_group": "P2_1/m", "property": "lattice thermal conductivity", "of": {"temperature_K": 600}, "method": {"name": "the phonons' Boltzmann equation with three-phonon, four-phonon and isotope scattering, and wave-like tunnelling between branches, on forces from r²SCAN+rVV10", "program": "The DFT code, phono3py 4.13 and FourPhonon 1.3, with our own scripts for the force constants", "known_error": "In our test of r²SCAN+rVV10 near 300 K on 14 crystals of layers or chains, and none of molecules, it was typically a factor of 1.4 from the measured value, and mostly too high."}, "notes": ["The crystal is taken as perfectly ordered, and any mixing of its elements on one kind of site, as in a solid solution, would usually lower the conductivity, and greatly if their masses differ widely.", "The conductivity is a mean over directions, for the perfect lattice as it is at 0 K, whether or not that survives to this temperature.", "The force constants were fitted to the forces in 244 randomly displaced supercells, with Born charges found by perturbation theory with r²SCAN.", "Across weak bonds the value is the least sure: in three layered crystals, other random supercells moved it by 11 to 24%, and the ratio of the best direction to the worst by up to 37%.", "The strongest bonds set the cubic forces' share, which says little of a loosely held atom.", "The carriers' medians are weighted by the heat that each mode carries, and that of the free path needn't be the product of the other two. These medians follow whichever modes still carry the heat, so more scattering can raise them.", "The carriers' speed along a direction is only its part that way, and the figures that name no direction are of the mean.", "Branches are counted from the lowest at each wavevector.", "The phonons' mesh has 1,881 wavevectors, and a listed mode's share of the heat is that of all its equivalent wavevectors together. The modes nearest Γ also stand for the longer waves that the mesh misses, so their shares, and those of the lowest frequencies, depend on the mesh. The four-phonon rates are sampled at random, so the lifetime and share of a mode that is scattered mostly that way can be far off.", "Tunnelling between branches is in the conductivity, and is left out of the shares of the heat and of the medians.", "Wavevectors q are in the reciprocal axes of the conventional cell.", "The vibrations are calculated without spin–orbit coupling, which can shift them with such heavy atoms.", "The remaining notes are on the crystal's structure and ground state.", "The ground state's two gaps alone don't show whether spin–orbit coupling has inverted the bands.", "Without spin–orbit coupling, the gap in r²SCAN+rVV10 of a compound of Pb, Bi or Po can be far wider than the real one, as it is in PbTe and Bi₂Te₃.", "With spin–orbit coupling a gap in r²SCAN+rVV10 is usually too narrow, unless the bands are inverted, so it needn't be nearer the real one than the gap without."], "structure": {"cell": {"a": 6.231, "b": 3.983, "c": 7.489, "beta": 105.24}, "sites": [["Bi", "2e", 0.1863, 0.25, 0.0418], ["Al", "2e", 0.121, 0.25, 0.6678], ["Se", "2e", 0.7404, 0.25, 0.4661]], "relaxed_in": "r²SCAN+rVV10", "starting_structure": "a calculated one from the Alexandria database"}, "values": {"conductivity_W_per_m_K": 1.4, "conductivity_by_axis_W_per_m_K": {"a": 0.38, "b": 2.9, "c": 0.98}, "principal_conductivities_W_per_m_K": [0.35, 0.99, 2.9], "isotopically_pure_conductivity_W_per_m_K": 1.4, "conductivity_in_100_nm_grains_W_per_m_K": 1.1, "conductivity_by_axis_within_one_100_nm_grain_W_per_m_K": {"a": 0.29, "b": 2.4, "c": 0.73}, "frequency_below_which_heat_is_carried_in_100_nm_grains_cm-1": {"50%": 38, "90%": 155}, "percent_of_heat_by_the_lowest_three_branches_in_100_nm_grains": 55, "lattice_thermal_diffusivity_mm2_per_s": 1.0, "isochoric_heat_capacity_MJ_per_m3_K": 1.36, "heat_carriers": {"median_free_path_nm": 11, "median_speed_km_per_s": 1.5, "median_lifetime_ps": 9.6, "percent_of_heat_capacity_that_carries_half_the_heat": 2.9}, "heat_carriers_along_the_best_direction": {"median_speed_km_per_s": 1.5, "median_lifetime_ps": 6.3, "percent_of_heat_capacity_that_carries_half_the_heat": 3.1}, "heat_carriers_along_the_worst_direction": {"median_speed_km_per_s": 0.68, "median_lifetime_ps": 19, "percent_of_heat_capacity_that_carries_half_the_heat": 0.43}, "frequency_below_which_heat_is_carried_cm-1": {"50%": 31, "90%": 145}, "percent_of_heat_by_frequency_cm-1": {"0 to 50": 63, "50 to 100": 21, "100 to 150": 7, "150 to 200": 3, "200 to 250": 0, "250 to 300": 2, "over 300": 3}, "percent_of_heat_by_branch": {"1": 13, "2": 26, "3": 25, "4": 4, "5": 9, "6": 5, "7 to 18": 18}, "modes_that_carry_the_most_heat": [{"branch": 3, "at": "q = (0, 1/19, 0)", "equivalent_wavevectors": 2, "frequency_cm-1": 15, "speed_km_per_s": 3.2, "lifetime_ps": 91, "percent_of_heat": 2.9}, {"branch": 3, "at": "q = (1/11, 1/19, 0)", "equivalent_wavevectors": 4, "frequency_cm-1": 17, "speed_km_per_s": 2.7, "lifetime_ps": 54, "percent_of_heat": 2.3}, {"branch": 3, "at": "q = (0, 1/19, 1/9)", "equivalent_wavevectors": 4, "frequency_cm-1": 20, "speed_km_per_s": 2.8, "lifetime_ps": 36, "percent_of_heat": 1.6}, {"branch": 2, "at": "q = (0, 1/19, 0)", "equivalent_wavevectors": 2, "frequency_cm-1": 9, "speed_km_per_s": 1.9, "lifetime_ps": 130, "percent_of_heat": 1.5}, {"branch": 2, "at": "q = (0, 0, 1/9)", "equivalent_wavevectors": 2, "frequency_cm-1": 9, "speed_km_per_s": 1.9, "lifetime_ps": 91, "percent_of_heat": 1.2}, {"branch": 2, "at": "q = (1/11, 1/19, −1/9)", "equivalent_wavevectors": 4, "frequency_cm-1": 12, "speed_km_per_s": 1.7, "lifetime_ps": 56, "percent_of_heat": 1.0}, {"branch": 3, "at": "q = (1/11, 1/19, 1/9)", "equivalent_wavevectors": 4, "frequency_cm-1": 20, "speed_km_per_s": 2.4, "lifetime_ps": 34, "percent_of_heat": 0.9}, {"branch": 3, "at": "q = (1/11, 1/19, −1/9)", "equivalent_wavevectors": 4, "frequency_cm-1": 21, "speed_km_per_s": 2.6, "lifetime_ps": 22, "percent_of_heat": 0.9}], "heat_capacity_weighted_anharmonic_linewidth_percent_of_frequency": 2.9, "cubic_forces_at_classical_thermal_displacements_percent_of_harmonic": 24, "four_phonon_percent_of_heat_carrying_phonons_scattering": 16, "tunnelling_percent_of_conductivity": 3}, "ground_state": {"method": "r²SCAN+rVV10", "program": "dft", "energy_above_hull_meV_per_atom": 52, "magnetic_order": "none"}, "notes_on_the_results": {"notes": ["The direction of the lowest principal value lies 3° from the normal to b and c.", "The conductivity would be 26% higher without four-phonon scattering, and 5% lower in the relaxation-time approximation.", "Our own correction for the longest sound waves, which phono3py's mesh samples poorly, gives 7% of the conductivity.", "The grains' walls are taken to scatter every phonon. The conductivity in grains includes 0.05 W/(m K) of tunnelling, which was calculated again with the walls' scattering added to the modes' widths. The values by axis within one grain include tunnelling.", "Tunnelling isn't calculated again for the mean values without four-phonon scattering and with one isotope of each element, but is held at 0.05 W/(m K).", "By the fitted force constants, the lowest optical mode at Γ is 49 cm⁻¹, moving the atoms mostly along a, with 52% of its kinetic energy on Se, 34% on Bi and 14% on Al; and the lowest mode of the waves that double the cell, at q = (1/2, 0, 1/2), is 11 cm⁻¹, moving the atoms mostly along a, with 90% of its kinetic energy on Bi. Under 40 cm⁻¹ the fit can be off by tens of cm⁻¹, and can hide a weak instability. A mode can be low because its atoms are heavy, so these shares needn't show which atom is held most loosely.", "A separate calculation of its harmonic spectrum, by frozen waves, found no imaginary mode at its own wavevectors."]}, "run_times": {"this_property": ["Drawing of randomly displaced supercells: 1 s on 4 vCPUs (AMD EPYC).", "r²SCAN+rVV10 single point, 130 runs: from 6 s (24 atoms, 12 k-points) to 15 s (24 atoms, 18 k-points) on 16 vCPUs, summing to 21 min.", "r²SCAN+rVV10 single point, 118 runs: from 11 s (24 atoms, 2×2×2 k-mesh) to 27 s (30 atoms, 6 k-points) on 4 vCPUs (AMD EPYC), summing to 33 min.", "r²SCAN DFPT permittivity and Born charges with their ground state (6 atoms, 120 k-points, 800-point k-mesh for the density and further k-points of its own for the field's response): 61 s on 16 vCPUs (AMD EPYC).", "phono3py and FourPhonon, phonon Boltzmann transport with three-phonon scattering and randomly sampled four-phonon processes, after a fit of force constants to given forces (6 atoms, 1,881 three-phonon q-points): 5.1 min on 16 vCPUs (AMD EPYC).", "Together these used 9.3 vCPU-hours."]}}